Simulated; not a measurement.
{"formula": "Ni6AlB2", "space_group": "Immm", "property": "orbital make-up of the electronic states", "method": {"name": "r²SCAN, with Löwdin's projections of the states", "program": "our DFT code", "known_error": "In our tests on 61 crystals, our DFT code and VASP agreed within 0.05 eV on a centre and 1 point on a share nine times in ten, but another choice of orbitals often changes a share by 10 to 60% of itself, and typically moves a centre by 0.1 eV, or by 0.3 for an early metal's d and 0.7 for a metal's p."}, "notes": ["Our DFT code projects the states on free atoms' orbitals, made orthogonal by Löwdin's method, and our own script averages over energy, so counts and shares are approximate.", "A shell's centre is the mean energy of the middle 80% of its filled states, over all its element's atoms, and its marks are the means around their 10% and 90% points. Its count includes its share of the bonds, so a formally empty shell has one too.", "Energies are from the Fermi level, and states are counted down to −12 eV, or −17 for Al 3p and B 2p. A shell may have gaps between its marks, so its centre is a mean and needn't be a level. Weight in a distant band can pull a mark far out, and the centre too.", "Densities of states are of both spins, and are converged to about 5%, except beside narrow peaks and in dips. Those at the Fermi level are averaged over about 0.1 eV, so beside a steep edge they take in its tail.", "The rest of the states lies in shells that aren't named, such as most elements' outer s, or in no orbital, as between the atoms. Most metals' empty p shells aren't projected on, so their neighbours' counts and shares take in part of that weight."], "structure": {"cell": {"a": 6.648, "b": 6.849, "c": 7.544}, "sites": [["Ni", "8l", 0, 0.2095, 0.2418], ["Ni", "8m", 0.3059, 0, 0.3232], ["Ni", "8n", 0.295, 0.191, 0], ["Al", "2a", 0, 0, 0], ["Al", "2c", 0.5, 0.5, 0], ["B", "4g", 0, 0.3487, 0], ["B", "4j", 0.5, 0, 0.1197]], "relaxed_in": "r²SCAN", "starting_structure": "a calculated one from the Alexandria database"}, "values": {"filled_shells": {"Ni 3d": {"electrons_per_atom": 8.8, "centre_eV": -2.3, "lower_mark_eV": -4.4, "upper_mark_eV": -0.8}, "Al 3p": {"electrons_per_atom": 2.4, "centre_eV": -4.53, "lower_mark_eV": -8.4, "upper_mark_eV": -2.0}, "B 2p": {"electrons_per_atom": 2.7, "centre_eV": -5.42, "lower_mark_eV": -8.8, "upper_mark_eV": -2.4}}, "states_at_the_fermi_level_per_eV_per_atom": 0.41, "mean_states_per_eV_per_atom_in_ranges_from_the_fermi_level": {"−1.5 to 0 eV": 1.27, "−0.3 to 0 eV": 0.49, "0 to 0.3 eV": 0.5, "0 to 1.5 eV": 0.39}, "shares_at_the_fermi_level_percent": {"Ni 3d": 74, "B 2p": 11, "Al 3p": 5, "the rest": 10}, "states_at_the_fermi_level_per_eV_per_atom_of_its_element": {"Ni 3d": 0.46, "Al 3p": 0.18, "B 2p": 0.21}}, "ground_state": {"method": "r²SCAN", "program": "our DFT code", "energy_above_hull_meV_per_atom": 68, "magnetic_order": "none"}, "notes_on_the_results": {"notes": ["Within 1.5 eV of the Fermi level the density of states, per eV and atom and averaged over about 0.1 eV, is highest (1.86) at the lower end of that range. Within 1.5 eV of the Fermi level it is lowest (0.28) at the upper end of that range."]}, "run_times": {"this_property": ["Our DFT code, r²SCAN single point with density of states (18 atoms, 8×8×8 k-mesh, 14×14×14 k-mesh for the density of states): 40 s on 16 vCPUs (AMD EPYC)."]}}